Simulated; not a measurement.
{"formula": "Cu2AlS3", "space_group": "Cc", "property": "Bader charges", "method": {"name": "r²SCAN, with Bader's analysis of the density", "program": "our DFT code", "known_error": "In our tests on over 100 crystals, our DFT code's and VASP's mean charges of an element differed by 0.01 e in the median, and by about 0.3 e at most, in perchlorates, where our DFT code's match a calculation with all the electrons."}, "notes": ["Sites are numbered by element in the order of the structure's list, and are given only where an element's atoms differ by 0.05 e or more.", "A Bader charge is not an oxidation state: in a salt it's usually smaller, and in an alloy it also counts how the atoms share the space.", "Our own script averages the atoms' charges, and gives any maximum of the density on a bond between two like atoms of a non-metal or metalloid to those atoms.", "Electrons between the atoms, as in an electride, count as an atom's unless the density has a maximum there."], "structure": {"cell": {"a": 6.46, "b": 11.163, "c": 6.399, "beta": 109.7}, "sites": [["Cu", "4a", 0, 0.083, 0], ["Cu", "4a", 0.0138, 0.249, 0.502], ["Al", "4a", 0.0166, 0.4147, 0.0103], ["S", "4a", 0.385, 0.0814, 0.1309], ["S", "4a", 0.3864, 0.2499, 0.6276], ["S", "4a", 0.386, 0.4155, 0.127]], "relaxed_in": "r²SCAN", "starting_structure": "a calculated one from the Alexandria database"}, "values": {"mean_charges_e": {"Cu": 0.61, "Al": 2.33, "S": -1.18}, "charges_of_unlike_sites_e": {"S1": -1.37, "S2": -1.09, "S3": -1.09}, "mean_basin_volumes_Å3": {"Cu": 13.2, "Al": 5.3, "S": 25.6}}, "ground_state": {"method": "r²SCAN", "program": "our DFT code", "energy_above_hull_meV_per_atom": 3, "magnetic_order": "none"}, "run_times": {"this_property": ["Our DFT code, r²SCAN single point with Bader charges (12 atoms, 8×8×8 k-mesh): 30 s on 16 vCPUs (AMD EPYC)."]}}